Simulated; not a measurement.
{"formula": "Gd(NO3)(OH)2", "space_group": "P2_1", "property": "effective masses", "method": {"name": "r²SCAN+rVV10 without spin–orbit coupling or phonons, as the bare bands' conductivity masses, averaged over each edge's carriers at 300 K", "program": "The DFT code and BoltzTraP2 26.3.1", "known_error": "We have no test on magnets or on bands as narrow as its electrons' and holes', whose masses depend strongly on the functional, and whose real carriers often hop as small polarons."}, "notes": ["The layers lie in the ab plane.", "A carrier's mass is the harmonic mean over directions.", "The distance to the next band is the least at one k-point, among the states within 0.1 eV of the edge.", "Spin–orbit coupling on its heavy atoms can change the masses markedly.", "The moments are held in their order, which a real crystal may have lost at 300 K. Another order, even of nearly the same energy, can halve or double a heavy mass.", "Values are capped at 50 mₑ. A heavier mass is only rough, and the interpolation's noise can make it far too light.", "The remaining notes are on the crystal's structure and ground state.", "The gap in r²SCAN+rVV10 is typically 20 to 30% too narrow, by our tests.", "r²SCAN+rVV10 can choose the wrong magnetic order, or give one to a crystal that really has none."], "caution": "Some of these results are doubtful; see the notes after them.", "values": {"electron_mass_mₑ": 12, "electron_masses_by_direction_mₑ": {"along b": 4.3, "at 12° from c": "over 50", "at 12° from the normal to the bc plane": "over 50"}, "electron_mass_within_layers_mₑ": 8.2, "electron_density_of_states_mass_mₑ": 23, "effective_density_of_conduction_states_at_300_K_per_cm3": 2.8e+21, "distance_to_the_next_conduction_band_of_its_spin_eV": 0.0, "hole_mass_mₑ": 17, "hole_masses_by_direction_mₑ": {"at 10° from a": 14, "along b": 14, "at 10° from the normal to the ab plane": 24}, "hole_mass_within_layers_mₑ": 14, "hole_density_of_states_mass_mₑ": 17, "effective_density_of_valence_states_at_300_K_per_cm3": 1.7e+21, "distance_to_the_next_valence_band_of_its_spin_eV": 0.0}, "structure": {"cell": {"a": 6.245, "b": 3.71, "c": 7.663, "beta": 97}, "sites": [["Gd", "2a", 0.2362, 0, 0.4059], ["N", "2a", 0.28, 0.3772, 0.0686], ["H", "2a", 0.0999, 0.9968, 0.7613], ["H", "2a", 0.3337, 0.4795, 0.6909], ["O", "2a", 0.0229, 0.0049, 0.6437], ["O", "2a", 0.1546, 0.115, 0.0773], ["O", "2a", 0.3138, 0.5116, 0.9296], ["O", "2a", 0.3742, 0.4974, 0.2146], ["O", "2a", 0.3766, 0.4942, 0.574]], "relaxed_in": "r²SCAN+rVV10", "starting_structure": "a measured one from the Crystallography Open Database"}, "ground_state": {"method": "r²SCAN+rVV10", "program": "dft", "energy_above_hull_meV_per_atom": 0, "magnetic_order": "antiferromagnetic"}, "notes_on_the_results": {"notes": ["Electrons: 4.31 mₑ along b, 53 at 12° from c and 100 at 12° from the normal to the bc plane, with a harmonic mean of 11.5. Within the layers the mass runs from 4.31 mₑ along b to 94 along a, with a harmonic mean of 8.25, or 7.94 with the heavier counted as 50. Their density-of-states mass, with all bands and valleys, is 23.2 mₑ. At the edge's own wavevector, the next band of its spin lies 0.05 eV higher. Among the states within 0.1 eV of the edge, that vertical distance falls to zero.", "HSE06 puts a band edge in another valley, so the masses may differ from these.", "The conduction bottom may be gadolinium's empty 4f level, as it chiefly was in 13 of the 29 crystals with Gd and a gap over 4 eV whose edges we analysed. The electrons' masses then depend strongly on where that level falls, and in one repeat a second code's was nearly three times as heavy.", "The magnetic cell is twice as large as the crystal's primitive cell. That folds the bands, so the next band can be the same one, brought from another wavevector."]}, "run_times": {"this_property": ["r²SCAN+rVV10 single point with band energies, 6 runs (36 atoms, 120 k-points, spin-polarised): from 77 s (bands at 2 k-points) to 3.1 min (bands at 320 k-points) on 16 vCPUs (AMD EPYC), summing to 15 min.", "BoltzTraP2, band interpolation and Boltzmann transport (36 atoms, 24 bands, 612 irreducible k-points): 17 s on 4 vCPUs (AMD EPYC).", "Together these used 4.0 vCPU-hours."]}}